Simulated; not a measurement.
{"formula": "BaCaMgIn", "space_group": "F-43m", "property": "plasma frequency and Fermi velocity", "method": {"name": "r²SCAN", "program": "The DFT code and BoltzTraP2 26.3.1", "known_error": "In our tests on 28 metals, its plasma frequencies missed the measured ones by 13% in the median and were mostly too high, most of all in the magnets Fe and FeSn, at 1.7 and 2.6 times the measured."}, "notes": ["BoltzTraP2 interpolated the bands from 145 irreducible k-points. The sums over the Fermi surface are at 300 K, without spin–orbit coupling. The plasma frequency is Drude's, unscreened. All electrons are taken to have one mean free path λ, which isn't calculated. Correlations that make electrons heavier are left out."], "structure": {"cell": {"a": 8.198}, "sites": [["Ba", "4a", 0, 0, 0], ["Ca", "4b", 0.5, 0.5, 0.5], ["Mg", "4c", 0.25, 0.25, 0.25], ["In", "4d", 0.75, 0.75, 0.75]], "relaxed_in": "r²SCAN", "starting_structure": "a calculated one from the Alexandria database"}, "values": {"plasma_frequency_eV": 3.86, "rms_fermi_velocity_1e5_m_per_s": 5.13, "resistivity_times_mean_free_path_1e-16_ohm_m2": 18.1}, "ground_state": {"method": "r²SCAN", "program": "dft", "energy_above_hull_meV_per_atom": 65, "magnetic_order": "none"}, "notes_on_the_results": {"notes": ["On their own k-mesh, these sums have 0.75 states per eV and atom at the Fermi level."]}, "run_times": {"this_property": ["r²SCAN single point with band energies, 5 runs (4 atoms, 7×7×7 k-mesh): from 8 s (bands at 29 k-points) to 20 s (bands at 320 k-points) on 4 vCPUs (AMD EPYC), summing to 66 s.", "BoltzTraP2, band interpolation and Boltzmann transport, 3 runs (4 atoms, 4 bands): from 6 s (29 irreducible k-points) to 8 s (145 irreducible k-points) on 4 vCPUs, summing to 20 s.", "Together these used 5.7 vCPU-minutes."]}}